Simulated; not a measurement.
{"property": "migration barrier, by several methods", "host": "Al2O3", "host_structure": "corundum", "defect": "interstitial He", "charge": 0, "unpaired_electrons": 0, "definition": "The highest point of the lowest path that was found on which the guest can travel without end in at least one direction, counted from the defect's lowest form (a form is a relaxed local minimum), at a fixed charge and spin. As for diffusion in equilibrium, the path needn't pass through that form, though a guest that starts there has to get out of it first. The guest may take a host atom's site while that atom stays beside it (within 3.3 Å for the lowest form, unless the path has a lower one, and about 4.7 Å on the way, or 0.3 Å more in the larger cell). It leaves out the energy to form the defect, and any trapping at others. That path is r²SCAN's, for travel in all three dimensions. Only this charge was tried. It needn't be the stable one at a given Fermi level.", "in_every_method": "The structures are r²SCAN's, in fixed supercells on the host's r²SCAN lattice, and the other methods' values are at those. A method shares the doubts of those that it builds on. There is no zero-point, thermal or spin–orbit term, and the two functionals have no added dispersion term. The values are for supercells with no spin polarisation, and a state with opposite moments on two parts of the defect can be lower.", "check_against_measurements": "The only measured barriers of interstitials in oxides were of H, Li and He in TiO₂, SnO₂ and In₂O₃. The methods agreed far better with each other than with those. The search can miss a lower form or path, which no later method would mend, and a measured barrier can include trapping or be along a harder direction.", "methods": [{"method": "r²SCAN", "program": "dft", "how": "Plane-wave PAW DFT, on the host's r²SCAN lattice, with the supercell fixed and all atoms free. Forms were relaxed from many starts and joined by climbing-image elastic bands, in r²SCAN at 420 eV, in 80 sites with one mean-value k-point. The search then went on from its low forms and hops in 270 sites with the Γ point. In all it took 55 relaxations and 26 bands in r²SCAN. r²SCAN's barrier is from single points on the deciding structures, at 520 eV with one mean-value k-point. Those runs were made earlier, and aren't among the times below.", "known_error": "It missed 5 measured barriers in oxides by 0.42 eV on average (at worst 1.16 too low).", "barrier_eV": 2.35}, {"method": "HSE06", "program": "dft", "how": "r²SCAN's value, plus the change from r²SCAN to HSE06 in self-consistent single points, in 80 sites at 520 eV with one mean-value k-point.", "known_error": "It missed 5 measured barriers in oxides by 0.44 eV on average (at worst 1.17 too low).", "barrier_eV": 2.31}, {"method": "RPA+ on r²SCAN's orbitals", "program": "dft", "how": "r²SCAN's value, plus the change from r²SCAN to exact exchange with random-phase correlation and a local short-range correction, evaluated once on r²SCAN's orbitals. That is for the whole cell of 80 sites at 500 eV, without the cores' correlation, at the one k-point (½, ½, 0).", "known_error": "It missed 5 measured barriers in oxides by 0.47 eV on average (at worst 1.16 too low). Another k-point moved its change by up to 0.24 eV in a test with a small gap, and by 0.03 or less in four others.", "barrier_eV": 2.39, "each_run_with_its_scf": ["4.5 minutes on 32 vCPUs, with 13 GiB", "5.0 minutes on 32 vCPUs, with 14 GiB"]}, {"method": "RPA+ on HSE06's orbitals", "program": "dft", "how": "HSE06's value, plus the change from HSE06 to exact exchange with random-phase correlation and a local short-range correction, evaluated once on HSE06's orbitals. That is for the whole cell of 80 sites at 500 eV, without the cores' correlation, at the one k-point (½, ½, 0).", "known_error": "It missed 5 measured barriers in oxides by 0.47 eV on average (at worst 1.16 too low). Other k-points moved its change by up to 0.05 eV in five hops in Si and Ge.", "barrier_eV": 2.39, "each_run_with_its_scf": ["7.2 minutes on 32 vCPUs, with 19 GiB", "6.2 minutes on 32 vCPUs, with 19 GiB"]}, {"method": "CCSD(T) embedded in RPA+", "program": "dft", "how": "The value in RPA+ on HSE06's orbitals, plus the change when coupled cluster with singles, doubles and perturbative triples replaces it for 58 electrons on and around 1 He, 7 O and 3 Al, in the same cell and at the same k-point. It keeps about 8 to 11 virtual natural orbitals for each occupied one, with an MP2 correction for more. The rest of the crystal stays in RPA+.", "known_error": "It missed 5 measured barriers in oxides by 0.46 eV on average (at worst 1.13 too low). A larger region or more virtual orbitals moved it by up to 0.03 eV in five simple closed-shell hops.", "barrier_eV": 2.39, "each_run_with_its_scf_and_rpa": ["23.7 minutes on 32 vCPUs, with 41 GiB", "21.2 minutes on 32 vCPUs, with 40 GiB"]}], "warnings_in_those_runs": {"correlation_precision": "With these settings, the correlated method runs partly below double precision."}, "structures": {"about": "r²SCAN's places in the smaller cell, in Å, of the atoms near the change, at the minimum and then at the saddle, where like atoms are paired by nearness. The saddle needn't lie beside the minimum, so the arrows needn't show a single hop, and an atom's periodic image may be nearer to the guest than the place that is shown. A star marks CCSD(T)'s region.", "unit_cell_ang": [[4.759, 0.0, 0.0], [-2.379, 4.121, 0.0], [0.0, 0.0, 12.995]], "supercell_ang": [[4.759, 8.242, 0.0], [-4.759, 8.242, 0.0], [0.0, -5.495, 8.663]], "atoms": ["He* 0.00 0.00 0.00 → 1.51 0.14 -1.08", "O* 0.75 1.51 -1.12 → 0.63 1.65 -1.08", "O* 3.10 -0.11 -1.08 → 3.25 -0.15 -1.03", "O* 0.93 -1.41 -1.12 → 0.88 -1.51 -1.14", "Al* 2.39 1.38 -0.24 → 2.40 1.42 -0.21", "Al* 0.00 0.00 -1.97 → -0.05 0.00 -1.96", "Al* 0.00 0.00 1.98 → 0.00 0.00 1.91", "O* 1.68 0.10 1.12 → 1.65 0.11 1.04", "O* -0.93 1.41 1.12 → -0.93 1.38 1.08", "O* -0.75 -1.51 1.12 → -0.73 -1.49 1.08", "O* -1.68 -0.10 -1.12 → -1.65 -0.11 -1.08", "O 1.46 0.00 -3.26 → 1.46 0.00 -3.21", "Al 2.39 -1.38 0.24 → 2.40 -1.42 0.25", "Al 2.38 -1.38 -2.41 → 2.40 -1.41 -2.42", "Al 0.00 2.76 0.24 → -0.02 2.78 0.24", "Al 0.00 -2.76 -0.24 → -0.02 -2.78 -0.24", "Al -2.39 -1.38 0.24 → -2.38 -1.37 0.24", "Al -2.39 1.38 -0.24 → -2.38 1.39 -0.24", "O 3.30 2.75 -1.08 → 3.30 2.75 -1.09", "O 3.11 -2.64 -1.08 → 3.11 -2.65 -1.08", "O 1.65 2.63 1.08 → 1.65 2.65 1.09", "O -1.65 -2.63 -1.08 → -1.66 -2.64 -1.08", "O -3.10 0.11 1.08 → -3.11 0.11 1.08", "O 1.46 -2.74 1.08 → 1.46 -2.76 1.09", "O -1.46 2.74 -1.08 → -1.51 2.78 -1.08"]}, "run_times": ["r²SCAN single point, in the DFT code, 2 runs (81 atoms): 7 to 9 s each on 16 vCPUs (AMD EPYC).", "HSE06 single point, in the DFT code, 2 runs (81 atoms): 29 to 69 s each on 16 vCPUs (AMD EPYC).", "RPA+ single point on r²SCAN's orbitals, in the DFT code, 2 runs (81 atoms): 271 to 303 s each on 32 vCPUs (AMD EPYC).", "RPA+ single point on HSE06's orbitals, in the DFT code, 2 runs (81 atoms): 374 to 434 s each on 32 vCPUs (AMD EPYC).", "CCSD(T) within RPA+ single point on HSE06's orbitals, in the DFT code, 2 runs (81 atoms): 1,275 to 1,426 s each on 32 vCPUs (AMD EPYC)."]}